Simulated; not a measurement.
{"formula": "Au14SnSb", "space_group": "Amm2", "property": "Mössbauer parameters", "of": {"nucleus": "121Sb"}, "method": {"name": "r²SCAN", "program": "dft", "known_error": "In our tests its isomer shifts missed 16 measured ones by 0.5 mm/s on average, and its quadrupole couplings missed 83 measured ones of various elements, three of them Sb's, by 10% in the median."}, "notes": ["The parameters are for atoms at rest. Velocities are for the γ ray of 37.13 keV. The coupling is eQVzz, for the ground level's tabulated quadrupole moment Q of −543 mb (Stone, IAEA, INDC(NDS)-0833, 2021).", "The isomer shift is against InSb, from the density at the nucleus by a straight line that is fitted to the measured shifts of 16 sites. In our tests that line put InSb itself at +0.47 mm/s, and not at zero. How well it ranks similar crystals hasn't been tested.", "Spin–orbit coupling is left out, which can move the gradients at and beside Au, Sn and Sb. In our tests it moved some heavy elements' by next to nothing, and Bi's in Bi₂Se₃ by over half."], "caution": "Some of these results are doubtful; see the notes after them.", "values": {"sites": {"Sb": {"isomer_shift_mm_per_s": -2.03, "quadrupole_coupling_mm_per_s": 2.47, "Vzz_1e21_V_per_m2": -5.64, "asymmetry": 0.07, "Vzz_axis": "along a (towards a neighbouring Au)"}}}, "structure": {"cell": {"a": 10.042, "b": 7.103, "c": 8.671}, "sites": [["Au", "2a", 0, 0, 0], ["Au", "2a", 0, 0, 0.499], ["Au", "4c", 0.2264, 0, 0.2564], ["Au", "4c", 0.229, 0, 0.7529], ["Au", "4d", 0, 0.2489, 0.7496], ["Au", "4e", 0.5, 0.298, 0.4932], ["Au", "8f", 0.2251, 0.2527, 0.5048], ["Sn", "2b", 0.5, 0, 0.7014], ["Sb", "2b", 0.5, 0, 0.281]], "relaxed_in": "r²SCAN", "starting_structure": "a calculated one from the Alexandria database"}, "ground_state": {"method": "r²SCAN", "program": "dft", "energy_above_hull_meV_per_atom": 52, "magnetic_order": "none"}, "notes_on_the_results": {"notes": ["At Sb, a coarser mesh of k-points changes the quadrupole coupling by 0.23 mm/s.", "By Löwdin's projections, Sb's valence shell holds 1.82 s and 3.43 p electrons, of which the p orbital along the axis of Vzz holds 1.21 electrons, and the two across it 1.11 each on average. These counts move charge from anions to cations, so they compare only between sites with like neighbours, and to about 0.03 electron. In our tests an imbalance of under 0.2 electron followed the gradient poorly. In a few test crystals an s electron was worth about −19 mm/s of shift, and a p electron +1.", "The remaining notes are on the crystal's structure and ground state.", "The crystal's relaxation moved far from the starting structure."]}, "run_times": {"this_property": ["r²SCAN single point with electric field gradients, 2 runs (16 atoms): 21 s (294 k-points) and 42 s (648 k-points) on 16 vCPUs (AMD EPYC).", "r²SCAN single point (16 atoms, 800 k-points): 3.0 min on 16 vCPUs (Intel Xeon).", "Together these used 64 vCPU-minutes."]}}